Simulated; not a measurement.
{"material": "amorphous SiO₂/largely crystalline HfO₂ with an oxide layer of 75% Sn and 25% Al", "family": "dipole layers between amorphous silica and largely crystalline hafnia", "design": {"dopant": "Sn", "codopant": "Al", "share": 25}, "added_cations_1e14_per_cm2": {"Al": 1.81, "Sn": 5.44}, "method": "Learned potentials made this structure. NEP89 quenched the two films, and PET-MAD relaxed them, and then, with every mass set to 25 u, melted the middle of the stack at 5000 K, held it at 3200 K for 4.5 ps, cooled it to 1400 K in 9 ps and then to 100 K, and relaxed it. r²SCAN at 500 eV (PAW, Γ point, dipole correction) then relaxed it for up to 12 steps, towards 0.12 eV/Å. Atoms tagged 0 stayed where the potentials put them, and those tagged 2 moved as one body. The undoped stacks' and crystalline oxides' values were calculated beforehand in the DFT code, with the same PAW files. A threshold shift is the vacuum step of a blank, which is the same stack with a layer of HfO₂, less this stack's.", "check_against_measurements": "This method missed its check: for six elements, differences between mean shifts were 0.32 V off, where 0.25 was allowed and predicting no change gives 0.44. That supports a large change's direction, and not its size. The other quantities are unchecked. Measured with Al alone, in other stacks: +40 mV for each 10¹⁴/cm² (Suarez-Segovia et al., IEEE Electron Device Letters), and +0.12 V for 0.56 nm of its oxide (Zheng et al., IEEE Transactions on Electron Devices, 2022). No measured shift was compared for Sn.", "limits": "There is no silicon channel, gate metal or fixed charge, and the layer was put at the interface by hand. The potentials have no explicit long-range electrostatics. PET-MAD's energies favour large dipoles more than r²SCAN's do, so it probably exaggerates differences between layers. The slab's free faces can set its gap. The melt's height is fixed by an assumed volume for each oxide, which the added thickness mostly repeats.", "note": "This is one small glass. Its step scatters from glass to glass by 0.6 to 1.2 V, depending on the layer, so only the mean of many is a prediction. A state's shares are as the DFT code divides it among the atoms, and another division would give other shares.", "zero_of_the_shifts": "The blank only adds HfO₂ to HfO₂, which should shift nothing, yet its vacuum step lies 0.26 ± 0.05 V from that of the stack with no layer, for an unknown cause. So the zero of these shifts is unsure by about that much, and those from the blank were mostly more negative than the measured ones.", "threshold_shift_of_all_cells_V": {"mean": 0.015, "standard_error": 0.067, "cells": 117, "mean_from_the_stack_with_no_layer": 0.282}, "r2SCAN": {"vacuum_step_hafnia_less_silica_eV": -1.993, "slab_gap_eV": 2.93, "highest_filled_state_shares": {"O": 0.96, "Si": 0.03, "Hf": 0.0, "Sn": 0.0, "Al": 0.0}, "lowest_empty_state_shares": {"O": 0.58, "Si": 0.01, "Hf": 0.06, "Sn": 0.34, "Al": 0.01}, "threshold_shift_V": 0.385, "largest_force_left_eV_per_angstrom": 0.09, "dopants": {"Al": {"effective_coordination_number": 4.57, "oxygen_bond_angstrom": 1.816, "share_of_its_oxygens_on_Si": 0.5, "share_of_its_oxygens_on_Hf": 0.5}, "Sn": {"effective_coordination_number": 4.68, "oxygen_bond_angstrom": 2.017, "share_of_its_oxygens_on_Si": 0.27, "share_of_its_oxygens_on_Hf": 0.59}}, "Si_O_Si_bridges": 42, "oxygens_on_one_Si": 12, "O_O_bonds": 0}, "structure_from_the_learned_potentials": {"cell_angstrom": [10.5, 10.5, 29.0], "elements": "O O O Si O Si O Si O O O Si Si O Si O Si O O Si O O O Si Si O O O Si Si O Si O Si O Si O Si O Si O O Si O Si O O O O Si O O O O O O O O O O Si O Si O Si O O O O O Si O Hf Hf O Hf O O O O O O Hf O Hf Hf O Hf O Hf O O O O O Hf Hf Hf O O Hf O Hf O O O O Hf Hf O O O Hf O O O Hf O O Hf O O O Hf O O O O O O Hf O Hf O O O Hf O O Hf O O Hf O O Sn O O O O Sn Al O O O O O Sn O O Sn O Al O O Sn Sn", "tags": "11101001101000111110100100000011100101010110010010110101001111001000111022211212212212111122111211121212112121212212112221222121211121221212122111111111111111111111111", "positions_angstrom": [[2.952, 5.643, 9.922], [3.255, 4.011, 12.061], [4.678, 0.314, 9.797], [3.048, 6.274, 8.412], [6.114, 6.208, 10.011], [3.704, 4.766, 5.946], [3.866, 1.414, 7.457], [5.104, 9.608, 10.799], [10.136, 7.463, 13.436], [5.513, 8.206, 5.332], [6.803, 4.581, 12.074], [8.765, 9.824, 6.264], [5.03, 0.634, 8.274], [2.208, 0.648, 5.508], [2.554, 10.072, 11.516], [5.872, 10.117, 12.148], [5.667, 7.348, 8.981], [8.214, 9.71, 11.342], [8.462, 1.473, 9.802], [8.962, 6.721, 6.456], [8.371, 5.407, 17.232], [8.94, 5.704, 7.735], [10.147, 10.12, 5.42], [0.785, 7.197, 14.574], [7.987, 1.631, 8.251], [7.657, 6.452, 5.485], [0.04, 3.918, 8.893], [5.44, 9.821, 7.382], [5.764, 9.775, 5.775], [8.961, 4.293, 8.532], [3.764, 8.972, 11.447], [7.317, 9.646, 12.653], [0.76, 1.528, 8.882], [3.611, 1.467, 5.856], [2.461, 5.691, 5.344], [8.587, 7.363, 13.961], [8.666, 0.412, 7.454], [10.386, 2.423, 12.477], [1.766, 6.825, 7.59], [0.902, 10.431, 8.987], [6.324, 6.992, 7.529], [7.894, 4.342, 9.75], [3.522, 4.185, 10.468], [6.371, 1.542, 8.324], [6.106, 6.777, 5.924], [9.801, 1.008, 11.966], [8.414, 3.063, 7.602], [5.112, 5.533, 5.52], [2.087, 10.054, 9.972], [1.471, 6.856, 5.981], [6.028, 8.666, 9.862], [10.066, 9.889, 9.704], [4.819, 0.511, 5.18], [2.724, 3.472, 15.189], [8.879, 8.308, 6.861], [5.11, 3.906, 10.158], [3.632, 4.993, 7.567], [3.628, 3.132, 5.534], [1.376, 9.636, 12.535], [0.668, 3.031, 11.214], [9.156, 0.295, 10.668], [7.429, 8.099, 13.103], [1.202, 9.896, 5.926], [1.726, 8.403, 5.447], [6.491, 4.722, 10.518], [1.096, 9.805, 7.531], [4.09, 7.516, 8.61], [7.354, 10.024, 5.448], [1.75, 1.709, 17.694], [2.626, 3.154, 9.574], [1.041, 2.914, 9.647], [10.402, 6.494, 5.714], [4.155, 9.381, 23.386], [9.412, 9.376, 23.398], [5.302, 0.628, 23.82], [3.666, 10.018, 19.772], [1.383, 4.072, 20.198], [0.376, 2.376, 22.002], [0.391, 8.571, 17.736], [5.627, 5.88, 22.001], [5.298, 4.131, 23.815], [5.444, 9.806, 18.55], [4.151, 5.877, 23.386], [8.158, 2.376, 21.815], [7.018, 0.537, 17.951], [1.493, 0.628, 22.284], [6.854, 4.034, 20.216], [2.261, 7.742, 18.096], [5.591, 5.304, 18.449], [7.591, 5.776, 19.149], [0.379, 9.378, 22.003], [8.153, 5.88, 21.814], [1.397, 7.403, 20.086], [7.058, 1.09, 19.883], [4.141, 4.083, 20.194], [1.488, 7.627, 22.28], [5.403, 3.26, 18.832], [2.577, 2.554, 19.602], [6.373, 9.954, 16.043], [2.862, 0.633, 23.759], [0.43, 0.125, 17.819], [0.055, 7.622, 23.813], [4.644, 6.083, 20.085], [5.298, 7.628, 23.817], [6.42, 7.116, 20.188], [7.11, 7.458, 17.583], [8.116, 0.628, 23.777], [9.138, 7.568, 17.191], [4.152, 2.377, 23.388], [8.013, 1.364, 16.152], [2.901, 5.874, 21.797], [1.888, 0.67, 20.18], [1.489, 4.126, 22.281], [2.907, 9.389, 21.798], [2.533, 9.766, 18.172], [5.633, 9.381, 22.006], [8.582, 2.558, 19.833], [10.372, 3.601, 16.114], [2.858, 4.129, 23.754], [9.41, 2.374, 23.398], [0.373, 5.875, 21.998], [9.273, 6.96, 19.148], [8.113, 7.628, 23.771], [6.743, 4.128, 22.297], [0.055, 4.125, 23.816], [5.378, 1.818, 16.88], [2.905, 2.376, 21.797], [7.466, 2.835, 18.053], [2.859, 7.63, 23.749], [9.283, 4.421, 19.599], [1.36, 4.827, 16.012], [9.789, 1.308, 18.927], [9.407, 5.874, 23.397], [4.957, 2.264, 13.926], [8.112, 4.127, 23.771], [8.162, 9.386, 21.816], [0.361, 5.751, 19.657], [0.059, 0.625, 23.818], [3.818, 7.831, 19.5], [6.747, 0.629, 22.301], [1.724, 5.897, 14.373], [5.632, 2.378, 22.007], [6.742, 7.629, 22.298], [3.545, 3.443, 17.889], [3.807, 7.541, 16.788], [3.096, 2.488, 13.289], [7.23, 3.438, 14.83], [1.559, 8.53, 15.027], [8.623, 9.784, 17.496], [3.119, 1.006, 11.984], [6.362, 1.498, 14.941], [8.535, 10.161, 15.63], [9.317, 3.418, 13.083], [2.988, 0.695, 15.025], [4.325, 1.457, 19.504], [1.044, 1.944, 13.585], [10.498, 6.578, 15.924], [5.503, 8.419, 17.086], [10.372, 0.158, 15.756], [8.205, 5.85, 14.223], [8.45, 3.612, 16.398], [8.642, 8.367, 15.3], [7.874, 4.353, 13.382], [7.729, 0.141, 13.923], [1.5, 5.756, 17.91], [3.34, 2.029, 16.466], [1.299, 10.394, 14.338]]}, "structure_after_r2SCAN": {"cell_angstrom": [10.5, 10.5, 29.0], "elements": "O O O Si O Si O Si O O O Si Si O Si O Si O O Si O O O Si Si O O O Si Si O Si O Si O Si O Si O Si O O Si O Si O O O O Si O O O O O O O O O O Si O Si O Si O O O O O Si O Hf Hf O Hf O O O O O O Hf O Hf Hf O Hf O Hf O O O O O Hf Hf Hf O O Hf O Hf O O O O Hf Hf O O O Hf O O O Hf O O Hf O O O Hf O O O O O O Hf O Hf O O O Hf O O Hf O O Hf O O Sn O O O O Sn Al O O O O O Sn O O Sn O Al O O Sn Sn", "tags": "11101001101000111110100100000011100101010110010010110101001111001000111022211212212212111122111211121212112121212212112221222121211121221212122111111111111111111111111", "positions_angstrom": [[2.942, 5.63, 9.919], [3.261, 3.958, 12.037], [4.666, 0.3, 9.794], [3.048, 6.274, 8.412], [6.095, 6.183, 10.014], [3.704, 4.766, 5.946], [3.866, 1.414, 7.457], [5.073, 9.575, 10.772], [10.022, 7.28, 13.346], [5.513, 8.206, 5.332], [6.748, 4.476, 12.042], [8.765, 9.824, 6.264], [5.03, 0.634, 8.274], [2.208, 0.648, 5.508], [2.511, 9.98, 11.472], [5.832, 10.062, 12.135], [5.666, 7.327, 8.976], [8.174, 9.652, 11.301], [8.452, 1.449, 9.807], [8.962, 6.721, 6.456], [8.265, 5.172, 17.164], [8.94, 5.704, 7.735], [10.147, 10.12, 5.42], [0.678, 7.017, 14.475], [7.987, 1.631, 8.251], [7.657, 6.452, 5.485], [0.04, 3.918, 8.893], [5.44, 9.821, 7.382], [5.764, 9.775, 5.775], [8.961, 4.293, 8.532], [3.745, 8.91, 11.41], [7.27, 9.545, 12.598], [0.725, 1.496, 8.936], [3.611, 1.467, 5.856], [2.461, 5.691, 5.344], [8.481, 7.223, 13.889], [8.666, 0.412, 7.454], [10.345, 2.342, 12.478], [1.766, 6.825, 7.59], [0.877, 10.398, 8.985], [6.324, 6.992, 7.529], [7.886, 4.331, 9.744], [3.508, 4.166, 10.441], [6.371, 1.542, 8.324], [6.106, 6.777, 5.924], [9.774, 0.925, 11.96], [8.414, 3.063, 7.602], [5.112, 5.533, 5.52], [2.074, 9.966, 9.928], [1.471, 6.856, 5.981], [6.027, 8.644, 9.859], [10.043, 9.839, 9.692], [4.819, 0.511, 5.18], [2.676, 3.326, 15.132], [8.879, 8.308, 6.861], [5.084, 3.882, 10.101], [3.632, 4.993, 7.567], [3.628, 3.132, 5.534], [1.323, 9.518, 12.468], [0.621, 3.003, 11.236], [9.126, 0.242, 10.646], [7.36, 7.987, 13.011], [1.202, 9.896, 5.926], [1.726, 8.403, 5.447], [6.466, 4.682, 10.488], [1.096, 9.805, 7.531], [4.09, 7.516, 8.61], [7.354, 10.024, 5.448], [1.706, 1.504, 17.637], [2.59, 3.134, 9.581], [1.008, 2.898, 9.664], [10.402, 6.494, 5.714], [4.144, 9.168, 23.317], [9.401, 9.163, 23.329], [5.291, 0.415, 23.751], [3.627, 9.81, 19.692], [1.352, 3.866, 20.129], [0.364, 2.163, 21.933], [0.322, 8.378, 17.651], [5.616, 5.667, 21.932], [5.287, 3.917, 23.746], [5.371, 9.578, 18.464], [4.14, 5.664, 23.316], [8.147, 2.163, 21.746], [6.948, 0.309, 17.903], [1.482, 0.415, 22.215], [6.808, 3.815, 20.144], [2.18, 7.546, 18.026], [5.546, 5.11, 18.383], [7.543, 5.561, 19.081], [0.367, 9.164, 21.934], [8.142, 5.666, 21.746], [1.348, 7.189, 20.008], [7.06, 0.808, 19.844], [4.103, 3.874, 20.125], [1.477, 7.413, 22.211], [5.336, 3.085, 18.728], [2.543, 2.348, 19.533], [6.29, 9.763, 15.982], [2.851, 0.419, 23.69], [0.383, -0.069, 17.744], [0.044, 7.409, 23.744], [4.6, 5.884, 20.029], [5.286, 7.415, 23.748], [6.38, 6.911, 20.124], [7.04, 7.269, 17.508], [8.105, 0.415, 23.708], [9.065, 7.388, 17.118], [4.141, 2.164, 23.319], [7.939, 1.179, 16.112], [2.89, 5.661, 21.728], [1.868, 0.467, 20.123], [1.478, 3.913, 22.212], [2.896, 9.176, 21.729], [2.46, 9.562, 18.12], [5.622, 9.168, 21.938], [8.534, 2.337, 19.764], [10.309, 3.402, 16.117], [2.847, 3.916, 23.685], [9.399, 2.16, 23.329], [0.362, 5.662, 21.929], [9.229, 6.739, 19.05], [8.101, 7.415, 23.702], [6.732, 3.915, 22.228], [0.044, 3.912, 23.747], [5.297, 1.652, 16.784], [2.894, 2.162, 21.728], [7.391, 2.591, 18.01], [2.848, 7.417, 23.68], [9.237, 4.202, 19.523], [1.268, 4.657, 15.932], [9.758, 1.115, 18.856], [9.396, 5.661, 23.328], [4.888, 2.063, 13.859], [8.101, 3.914, 23.702], [8.151, 9.172, 21.746], [0.309, 5.53, 19.591], [0.048, 0.412, 23.749], [3.765, 7.611, 19.417], [6.736, 0.416, 22.232], [1.596, 5.7, 14.271], [5.621, 2.165, 21.938], [6.731, 7.416, 22.229], [3.469, 3.268, 17.822], [3.722, 7.355, 16.705], [3.045, 2.417, 13.216], [7.148, 3.252, 14.787], [1.444, 8.355, 14.923], [8.566, 9.593, 17.42], [3.043, 0.924, 11.944], [6.288, 1.314, 14.892], [8.493, 10.001, 15.567], [9.258, 3.314, 13.105], [2.924, 0.488, 15.013], [4.294, 1.25, 19.404], [1.007, 1.842, 13.567], [10.405, 6.397, 15.84], [5.429, 8.205, 16.986], [10.316, 0.0, 15.692], [8.06, 5.73, 14.196], [8.379, 3.381, 16.349], [8.574, 8.22, 15.227], [7.782, 4.219, 13.367], [7.686, 0.001, 13.894], [1.413, 5.568, 17.825], [3.265, 1.859, 16.393], [1.243, 10.251, 14.272]]}, "run_times": ["melt and quench of 2 cells with the learned potential PET-MAD, 64 runs (167 atoms): 3,048 to 6,376 s each on 4 vCPUs (AMD EPYC, Intel Xeon).", "r²SCAN relaxation, 128 runs (167 atoms): 121 to 1,069 s each on 16 vCPUs (AMD EPYC, Intel Xeon).", "HSE06 single point, 2 runs (167 atoms): 649 to 962 s each on 16 vCPUs (Intel Xeon)."]}